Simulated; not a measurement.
{"step": "CH4* → CH3* + H*", "face": "ScSi(010)", "about": "Part of a network of reactions for the thermal atomic layer deposition of ScSi on itself. The slab was cut from the crystal at rev-vdW-DF2's lattice (a = 3.975, b = 9.870, c = 3.658 Å), and is 7.6 Å thick, with its lowest 50% of atoms held and Sc and Si outermost. In rev-vdW-DF2 it had the lowest surface energy of 26 endings of 9 low-index faces that aren't polar, each in its smallest cell, at chemical potentials midway between those of the film's equilibria with its two neighbouring solids. In rev-vdW-DF2's tests of this slab with Cl, CO and an adatom, a finer k-mesh than the energies' moved an energy of adsorption by up to 0.01 eV (0.6%), a wider cell (where the site was the same) by 0.007 eV (0.3%), and more held layers by 0.02 eV (1.1%), where the percentages are of those energies' mean size. Its low work function can bring the program's warning of density in the vacuum, but 7.5 Å more vacuum moved the energies of HN(CH₃)₂, CH₃ and Br by at most 0.001 eV (0.1% of their binding).", "method": "Plane-wave PAW DFT in our DFT code. rev-vdW-DF2 made the structures and vibrations, from starts that learned potentials proposed, and r²SCAN+rVV10, optB88-vdW and RPBE are single points on those structures. optB88-vdW is close kin to rev-vdW-DF2, so their agreement shows little, and RPBE has no dispersion, so it binds large fragments too weakly. A star marks what is adsorbed. Each fragment is alone in its cell on a clean face, where a film that grows is crowded and rough. Energies are electronic, with no zero-point energy unless they say so. The slab is Sc32Si32, with its lowest 32 atoms held, in a cell of 1.16 nm² by 25 Å, with a dipole correction. Its k-mesh is 2×2 shifted for structures and 3×3 for energies, which are extrapolated from a Gaussian smearing of 0.2 eV. Each energy had a search for lower electronic states. rev-vdW-DF2's also tested for a magnet, and the other methods have spin only where it found one. Wavenumbers are with the slab held still, so by the reduced mass the stretch of a bond to one of its atoms is too low, by up to about half where that atom is much the lighter. Reactants and products are each at their lowest found, and apart, from runs that aren't among those timed here. Free molecules and solids were relaxed in rev-vdW-DF2 too, in cells and meshes of their own, and each method has one cutoff for them and the slab. Atoms count as bonded within 1.22 times the sum of their covalent radii plus 0.1 Å, and hollows of different stacking aren't told apart.", "search": "The learned potential PET-MAD began 18 scans and 40 guesses with the bonds half made, and refined the lowest, which it also tried at 24 other places. Another learned potential climbed from 32 copies of the lowest tops. DFT tried 3 of the lowest paths, and a lower one may exist. Moves between sites and conformers are taken to be faster than the step. One calculator jumped between all these structures, which is the likely cause of any warning on its trajectory's energy.", "known_errors": ["Against 15 barriers of small molecules on Ru, Rh, Ir and NiAl, derived from measurements (three are those of functionals that match molecular beams, one of them RPBE), the mean absolute error was 0.41 eV (46% of the mean size) in rev-vdW-DF2, 0.50 (55%) in r²SCAN+rVV10, 0.35 (39%) in optB88-vdW and 0.16 (18%) in RPBE. On average rev-vdW-DF2 put the 7 from the gas 0.56 eV (77%) too low, the 5 splittings on the surface 0.29 eV (31%) too low and the 3 recombinations 0.28 eV (22%) too high. In rev-vdW-DF2, 29 differences between them of over 0.2 eV (0.87 on average) were 58% off, and 86% had the right sign. So rev-vdW-DF2 missed our pass mark (0.2 eV and 25%, with differences under 50% off and 85% right in sign). RPBE met it. Trends between faces are barely tested. No measured case had a halogen, a precursor or a large ligand, or was on Mo or a silicide.", "A random 162 steps were searched again on PET-MAD alone, about three times as hard and from another seed. In rev-vdW-DF2 its top was over 0.1 eV lower (about 14% of a typical barrier) in 24, and that much higher in 11. Only 10 of the lower ones were converged saddles that lead to the products, and those were at most 0.5 eV lower.", "As a test of the program alone, VASP made r²SCAN+rVV10 single points on the same structures for 1099 steps of smaller fragments without spin. Its barriers differed from our DFT code's by a mean 0.004 eV (0.6% of their mean size), and by at most 0.03."], "outcome": "The top is a saddle that was converged on DFT's forces, with a negative curvature along its mode. DFT relaxations from its two sides gave the structures before and after it. Those could stop at 0.05 eV/Å, so either may be a shelf and no true minimum.", "top_above_the_reactants_eV": {"rev-vdW-DF2": 1.2, "r²SCAN+rVV10": 1.28, "optB88-vdW": 1.21, "RPBE": 1.32, "range": "0.12 eV, 10% of their mean size (0.08 eV without RPBE)"}, "top_above_the_free_molecule_eV": {"rev-vdW-DF2": 0.94, "r²SCAN+rVV10": 0.98, "optB88-vdW": 0.93, "RPBE": 1.37, "range": "0.44 eV, 42% of their mean size (0.05 eV without RPBE)", "signs": "agree"}, "reaction_energy_eV": {"rev-vdW-DF2": 0.01, "r²SCAN+rVV10": -0.01, "optB88-vdW": -0.05, "RPBE": 0.13, "range": "0.18 eV, of values near zero (0.06 eV without RPBE)", "signs": "differ, but only by RPBE's"}, "rates": {"about": "By transition-state theory, at kT/h over the highest in free energy of the top and the two sides, with no tunnelling, diffusion or count of equivalent paths. Where two fragments meet, a constant is per site, and is to be multiplied by both coverages. The adsorbate's atoms vibrate harmonically on a rigid slab, with imaginary modes and those under 50 cm⁻¹ raised to that, which understates the entropy of what is loosely bound.", "°C": [200, 300, 400], "forward": {"rev-vdW-DF2_zero_point_change_to_the_top_eV": -0.21, "rev-vdW-DF2_prefactor_over_the_top_at_300_°C_per_s": "9.5e+11", "log10_rate_constant_per_s": {"rev-vdW-DF2": [1.4, 3.3, 4.6], "r²SCAN+rVV10": [0.6, 2.6, 4.0], "optB88-vdW": [1.2, 3.2, 4.5], "RPBE": [0.1, 2.2, 3.7], "range": [1.3, 1.1, 0.9], "range_without_RPBE": [0.8, 0.7, 0.6]}}, "backward": {"rev-vdW-DF2_zero_point_change_to_the_top_eV": -0.03, "rev-vdW-DF2_prefactor_over_the_top_at_300_°C_per_s": "3.6e+13", "log10_rate_constant_per_s": {"rev-vdW-DF2": [1.1, 3.4, 4.9], "r²SCAN+rVV10": [0.1, 2.5, 4.2], "optB88-vdW": [0.4, 2.7, 4.4], "RPBE": [1.1, 3.3, 4.9], "range": [1.0, 0.9, 0.7], "range_without_RPBE": [1.0, 0.9, 0.7]}}, "from_the_gas": {"about": "Of an ideal gas that is trapped at every collision, and then either leaves or takes this step, on 15 sites a nm².", "collisions_per_site_and_s_at_10_Pa": [20000.0, 18000.0, 17000.0], "log10_chance_per_collision": {"rev-vdW-DF2": [-9.8, -8.2, -7.0], "r²SCAN+rVV10": [-10.2, -8.5, -7.3], "optB88-vdW": [-9.6, -8.0, -6.9], "RPBE": [-14.3, -11.9, -10.2], "range": [4.7, 3.9, 3.3], "range_without_RPBE": [0.6, 0.5, 0.4]}}}, "in_rev-vdW-DF2": {"apart": {"CH4*": "no bond to the slab", "CH3*": "C to 2 Sc", "H*": "H to 2 Sc"}, "along_the_path": {"before": {"eV_against_the_top_on_the_structures_mesh": -1.18, "parting_C1–H4_Å": 1.11, "bonded": "no bond to the slab"}, "top": {"eV_against_the_top_on_the_structures_mesh": 0.0, "parting_C1–H4_Å": 1.7, "bonded": "C to 1 Sc; H to 1 Sc"}, "after": {"eV_against_the_top_on_the_structures_mesh": -0.49, "parting_C1–H4_Å": 2.82, "bonded": "C to 1 Sc; H to 2 Sc and 1 Si"}}, "at_the_top": {"bonds_to_the_slab_Å": {"C1–Sc(s)": [2.31], "H4–Sc(s)": [1.94]}, "own_bonds_Å": {"C1–H2": 1.12, "C1–H3": 1.1, "C1–H5": 1.1}, "bader_charge_e": -0.67, "bader_charges_e": {"C1": -0.36, "H2": -0.04, "H3": -0.01, "H4": -0.25, "H5": -0.01}, "work_function_eV": {"clean": 2.93, "with_it": 3.11}, "d_band_centre_of_the_bonded_atoms_when_clean_eV": 1.38, "largest_move_of_a_slab_atom_Å": 0.17, "wavenumbers_cm-1": "1026i 68 81 129 282 333 596 682 1089 1321 1375 1395 2789 2978 3035", "structure_Å": "C1 0.00 0.00 2.38; H2 0.74 -0.83 2.49; H3 -0.90 -0.29 2.93; H4 -0.93 0.64 1.10; H5 0.43 0.91 2.82; Sc(s) 0.52 -0.22 0.14"}}, "notes": ["No barrier was sought between the gas and its adsorbed state."], "run_times": ["a search for a fragment's poses with the learned potential PET-MAD (69 atoms): 94 s on 16 vCPUs (AMD EPYC).", "a search for a step's saddles with the learned potential PET-MAD (69 atoms): 831 s on 16 vCPUs (AMD EPYC).", "rev-vdW-DF2 search for a saddle and its ends in our DFT code, with the learned potential PET-MAD choosing the steps (69 atoms): 573 s on 16 vCPUs (AMD EPYC).", "rev-vdW-DF2 relaxation of a slab in our DFT code (64 atoms): 66 s on 16 vCPUs (Intel Xeon).", "rev-vdW-DF2 single point on a slab in our DFT code, with a search for lower electronic states, 3 runs (64 to 69 atoms): 26 to 242 s each on 16 vCPUs (AMD EPYC, Intel Xeon).", "r²SCAN+rVV10 single point on a slab in our DFT code, with a search for lower electronic states, 2 runs (64 to 69 atoms): 99 to 260 s each on 16 vCPUs (AMD EPYC, Intel Xeon).", "optB88-vdW single point on a slab in our DFT code, with a search for lower electronic states, 2 runs (64 to 69 atoms): 34 to 75 s each on 16 vCPUs (AMD EPYC).", "RPBE single point on a slab in our DFT code, with a search for lower electronic states, 2 runs (64 to 69 atoms): 27 to 48 s each on 16 vCPUs (AMD EPYC, Intel Xeon).", "searches for saddles and their ends with a learned potential, and not DFT (69 atoms): 30 s on one shared H100.", "rev-vdW-DF2 force constants of an adsorbate by finite differences in our DFT code (69 atoms): 511 s on 16 vCPUs (Intel Xeon)."]}